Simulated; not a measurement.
{"formula": "Cd2ZnO3", "space_group": "Imm2", "property": "point defect", "of": {"defect": "N on O's site", "site": ["O", "2b", 0, 0.5, 0.7157]}, "method": {"name": "r²SCAN supercell at one k-point, searched from several starting structures in PBEsol, relaxed in VASP, given its energies by single points in our DFT code, corrected for its size, and set against HSE06's band edges", "program": "VASP 6.6.1 for the supercells' structures, with our DFT code for their energies, our DFT code for the band edges and the permittivity, our DFT code for the search for higher spins, and pydefect 0.10.1 for the correction", "known_error": "Twenty-four acceptors' levels were 0.26 eV from measured ones on average, and mostly too deep; formation energies were 0.5 eV off for Schottky and Frenkel pairs, nearly all in halides, and a like calculation of neutral oxygen vacancies was 0.8 eV off. All those tests but the oxygen vacancies' had VASP's energies for the supercells, and not our DFT code's. For those energies the cells weren't relaxed again in our DFT code, which would usually change the energies only slightly."}, "notes": ["The remaining notes are on the crystal's structure and ground state.", "The gap of an oxide of Zn, Cd, In or tetravalent Sn in r²SCAN is often half the real one."], "caution": "Some of these results are doubtful; see the notes after them.", "structure": {"cell": {"a": 3.42, "b": 10.414, "c": 4.924}, "sites": [["Cd", "4d", 0, 0.3369, 0], ["Zn", "2a", 0, 0, 0.0044], ["O", "2b", 0, 0.5, 0.7157], ["O", "4d", 0, 0.1548, 0.7773]], "relaxed_in": "r²SCAN", "starting_structure": "a calculated one from the Alexandria database"}, "values": {"host_band_gap_eV": 1.26, "stable_charges": null, "transition_levels": [{"charges": "+3/+1", "above_valence_band_eV": null, "below_conduction_band_eV": null}, {"charges": "+1/0", "above_valence_band_eV": null, "below_conduction_band_eV": null}], "formation_energy_with_fermi_level_at_valence_band_top_eV": {"+3": null, "+2": null, "+1": null, "0": 3.04, "-1": 4.52}, "formation_energy_with_fermi_level_in_mid_gap_eV": null, "growth_for_these_energies": {"favours_the_defect": "most", "chemical_potentials_from_elements_at_0_K_eV": {"N": -1.03, "O": -2.51}, "in_equilibrium_with": ["the phases into which the crystal would decompose, in its place", "elemental Cd", "N₂ gas at 1000 K and 1 bar", "solid CdO from the Materials Project"]}, "unpaired_electrons": {"+3": null, "+1": 2, "0": 1}}, "ground_state": {"method": "r²SCAN", "program": "our DFT code", "energy_above_hull_meV_per_atom": 77, "magnetic_order": "none"}, "notes_on_the_results": {"notes": ["Charges from +3 to −1 were calculated, in a supercell of 54 atoms whose images lie 10.3 Å apart. There, at one mean-value k-point, away from Γ, VASP relaxed 20 defect structures with PBEsol, and then, with r²SCAN, the best at each charge that the defect held. A relaxation stops, often at its first step in the second functional, once it is predicted to gain under 4 meV more in the first or 8 meV in the second, and that gain is counted. One that runs out of steps may have up to 50 meV left. The size correction (after Kumagai and Oba) uses a static permittivity of 11.1 to 11.8 by axis, from our DFT code's perturbation theory with r²SCAN. That functional gives this crystal a direct gap of only 0.23 eV, so the permittivity is a rough one, from a coarse k-mesh that avoids the points of high symmetry. Of two sites it is on the one that is lowest at a charge of −1, by 0.14 eV in PBEsol. Its other charges were started only there, and on another site its levels may differ.", "Aligned by the mean electrostatic potential, HSE06's valence-band top lies 0.74 eV below r²SCAN's, and its conduction-band bottom 0.31 eV above r²SCAN's, whose gap is 0.22 eV with the supercell's settings. Unless it is said below, a deep level stays put while those edges move, so its depth changes by that edge's shift.", "The formation energies and levels are from single points in our DFT code with r²SCAN, at the same k-point, on the structures that VASP relaxed: the perfect cell's and the defect's at charges of +3, +2, +1, 0 and −1. The elements' energies are our DFT code's too, as the chemical potentials are. The structures, the spins and the orbitals that decide which states count are VASP's. So are r²SCAN's own gap and band edges above.", "No negative state was found to be stable in the gap (though the crossing (0/−1) lies only 0.22 eV inside the conduction band). It isn't clear whether one of its orbitals shifts with a band edge from r²SCAN to HSE06, which leaves its level (+3/+1) unsettled.", "At a charge of 0, with one unpaired electron and 54% of the atoms' spin on one N, it has 2 Zn at 1.96 Å and 2 Cd at 2.19 to 2.27 Å, where O had 2 Zn at 2.00 Å and 2 Cd at 2.20 Å. At a charge of +1, with two unpaired electrons and 41% of the atoms' spin on one N, it has 2 Zn at 1.98 Å and 2 Cd at 2.25 to 2.27 Å, where O had 2 Zn at 2.00 Å and 2 Cd at 2.20 Å. At a charge of +3, with two unpaired electrons and 82% of the atoms' spin on one N and one O, it has 1 O at 1.28 Å, 1 Zn at 2.17 Å and 1 Cd at 2.35 Å, where O had 2 Zn at 2.00 Å and 2 Cd at 2.20 Å (of which 1 Cd is now 2.68 Å away and 1 Zn is now 2.82 Å away), and lies 0.5 Å off the site, and one O atom has moved 1.5 Å towards the defect's site.", "These energies put the crystal 77 meV per atom above its competing phases of other formulas, so it is taken as level with them, which narrows the chemical potentials' range or fixes them.", "Where a closed shell's last filled and first empty orbitals lay close in energy and were at least partly localised, our DFT code relaxed it in r²SCAN both without spin and as a triplet. For the charge of +3, where they lay 0.08 eV apart, the triplet was then relaxed in VASP too, and there it lies 0.92 eV lower than the closed shell, and so takes its place. No state with opposed spins and no net moment was sought.", "This method gives each carrier all of its band edge's move from r²SCAN to HSE06, or none of it, though a carrier may really take a part. Carriers that several atoms near the defect share are given none, which may leave the calculated state too low at a charge of +1 and 0. So the energy at a charge of +1 turns on that, and isn't settled. That leaves the list of stable charges, the formation energy in mid-gap and the levels (+3/+1) and (+1/0) unsettled.", "Where this defect's charge is +3 or +2, an atom has left its site, or a carrier lies some way off, so the defect has no clear centre. The size correction's point charge is then put at whichever of several places, among the defect's parts, makes the correction largest. One point charge describes so extended a defect only roughly, so those energies and their levels are less sure.", "These numbers aren't settled, and are only for information. With the Fermi level at the valence-band top, the formation energy came out at 2.35 eV at a charge of +1.", "N₂ and O₂ are taken as no richer than at 1000 K and 1 bar, and all else is at 0 K. No growth is in equilibrium with so unstable a crystal. Its own atoms' chemical potentials are on average 0.08 eV higher than those that are used, and one element's may be many times that, which would shift the formation energies, but not the levels.", "The size correction reaches 1.8 eV, so the energy at a charge of +3 is less sure. By a count of its electrons this N is a single acceptor, with a closed shell at a charge of −1. That misses being stable by no more than this method can err, so it may well be stable. Each charge's spin was chosen at a k-point that splits degenerate levels, and in PBEsol unless another came close there or a triplet was run as above, so a higher one may be the true one. Only the nearest neighbours are listed, so longer bonds may be left out.", "With two or more holes, this defect may have a lower structure than the search found, since the atoms around it can then bond or move in more ways than were tried. So the values that this is likeliest to change aren't given, and the others are for the structures that were found."]}, "run_times": {"this_property": ["Our DFT code, r²SCAN single point (6 atoms, 120 k-points): 5 s on 4 vCPUs (Intel Xeon 6975P-C).", "Our DFT code, HSE06 single point (6 atoms, 243 k-points): 35 s on 16 vCPUs (AMD EPYC).", "Our DFT code, r²SCAN single point with band energies (6 atoms, 243 k-points, bands at 4 k-points): 11 s on 4 vCPUs (Intel Xeon 6975P-C).", "Our DFT code, r²SCAN DFPT permittivity and Born charges with their ground state (6 atoms, 135 k-points): 6.2 min on 4 vCPUs (AMD EPYC 7R32).", "Our DFT code, r²SCAN DFPT Γ-point phonons with their ground state (6 atoms, 135 k-points): 12 min on 4 vCPUs (Intel Xeon 6975P-C).", "pydefect, finite-size charge corrections, 24 runs: 2 to 6 s each on 4 vCPUs (AMD EPYC), summing to 61 s.", "Our DFT code, r²SCAN relaxation of a supercell's atoms, to compare its spins, 2 runs (54 atoms, 1 k-point): 83 s (4 steps) and 5.0 min (spin-polarised, 12 steps) on 4 vCPUs (Intel Xeon).", "Our DFT code, r²SCAN single point, 6 runs (54 atoms, 1 k-point): from 39 s to 75 s (spin-polarised, charged cell) on 4 vCPUs (Intel Xeon), summing to 5.4 min.", "Its runs, timed or not, include those on the perfect crystal, and any on an element, but not those behind its hull of competing phases."]}}